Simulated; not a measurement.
{"formula": "CrFe2Ir", "space_group": "I-4m2", "property": "magnetic ground state among collinear orders", "method": {"name": "r²SCAN", "program": "dft", "known_error": "On metals of V to Ni other than oxides and halides in our tests, it told rightly whether a magnet has a net moment or is an antiferromagnet in 82 of 96, made strong magnets' net moments 14% too large on average, and gave moments to 13 of 22 that have no magnetic order. Its competing phases and elements may have used any of our builds. Put on one zero, their energies agreed within 0.13 meV per atom in nine of ten, but about one magnetic run in fifty ended in another state."}, "notes": ["The moments are spins alone, and a site's is that within a sphere whose radius is about 0.4 of its atom's shortest bond.", "A label such as Fe1 counts that element's sites, in the structure's order.", "The values with spin–orbit coupling rest on a further run, with no atom moved and the spins started along c. All the others leave it out.", "Moments that are too large can reverse the polarisation's sign, as they do in iron.", "r²SCAN puts the magnetic metals Cr, Fe and Co too low in energy beside many of their compounds, so one that has been made can seem unstable, most of all where that element is among its competing phases.", "In our tests r²SCAN made most magnetic metals' net moments too large, a few by over half. A weak moment can be several times too large, and even a large one may not be real."], "caution": "Some of these results are doubtful; see the notes after them.", "structure": {"cell": {"a": 3.703, "c": 7.572}, "sites": [["Cr", "2a", 0, 0, 0], ["Fe", "2b", 0, 0, 0.5], ["Fe", "2c", 0, 0.5, 0.25], ["Ir", "2d", 0, 0.5, 0.75]], "relaxed_in": "r²SCAN", "starting_structure": "a calculated one from the Alexandria database"}, "values": {"magnetic_order": "ferrimagnetic", "kind_of_order_is_decided_in_this_method": true, "net_moment_μB_per_formula_unit": 3.19, "magnetisation_T": 0.72, "site_moments_μB": {"Cr": -2.8, "Fe1": 2.99, "Fe2": 2.96, "Ir": 0.43}, "spin_polarisation_at_fermi_level_percent": -41, "with_spin_orbit": {"sizes_of_spin_moments_μB": {"Cr": 2.78, "Fe": 2.96, "Ir": 0.42}, "net_spin_moment_μB_per_formula_unit": 3.17}, "without_it_on_the_same_k_points": {"sizes_of_spin_moments_μB": {"Cr": 2.8, "Fe": 2.97, "Ir": 0.43}, "net_spin_moment_μB_per_formula_unit": 3.18}, "list_of_orders": [{"order": "the ground state's order (spins opposed in all of the Cr–Fe1 pairs at 2.62 Å, all of the Cr–Fe2 pairs at 2.65 Å and none of the Fe1–Fe2 pairs at 2.65 Å)", "energy_meV_per_magnetic_atom": 0}, {"order": "spins opposed in all of the Cr–Fe1 pairs at 2.62 Å, half of the Cr–Fe2 pairs at 2.65 Å and half of the Fe1–Fe2 pairs at 2.65 Å", "energy_meV_per_magnetic_atom": 112}, {"order": "spins opposed in half of the Cr–Fe1 pairs at 2.62 Å, 3/4 of the Cr–Fe2 pairs at 2.65 Å and 3/4 of the Fe1–Fe2 pairs at 2.65 Å", "energy_meV_per_magnetic_atom": 193}]}, "ground_state": {"method": "r²SCAN", "program": "dft", "energy_above_hull_meV_per_atom": 62}, "notes_on_the_results": {"notes": ["By their coarse meshes of k-points, the list's energies can be several meV off.", "The polarisation is averaged over about 0.1 eV, and is negative since it favours the minority spin.", "Spins are opposed in all of the Cr–Fe1 pairs at 2.62 Å and in all of the Cr–Fe2 pairs at 2.65 Å.", "This is the lowest state found from 14 collinear starts. The list's distances and energies, per Cr or Fe atom, are from rougher runs with fewer k-points, on the structure relaxed from parallel spins. Some spins of a parallel start turned over by themselves, so there is no relaxed parallel state to compare with. The list leaves out further states, from +194 up."]}}